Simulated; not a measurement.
{"formula": "Mn3ZnGa2", "space_group": "P4/mmm", "property": "magnetic moments under pressure", "method": {"name": "r²SCAN, from cells of slightly less and more volume with the shape and atoms relaxed, at 0 K", "program": "dft", "known_error": "In our tests of r²SCAN on three strongly magnetic metals, the net moment's fall with pressure was within 12% of the measured one in two of them, but three times too small in YFe₂, and in 29 crystals whose d ln m/d ln V was 1 or more, another meta-GGA found no magnetic order in half, and typically differed by a factor of two in the rest."}, "notes": ["r²SCAN can give V, Cr or Mn moments that are too large, or that the real metal lacks, and may then make it far too soft. In one test, on ten metals in which a third or more of the atoms were of those elements and had at least 1 μB, three bulk moduli were 24 to 43% below the measured ones, and the rest within 18%.", "The remaining notes are on the crystal's structure and ground state.", "r²SCAN can give a metal moments that are too large, or that the real one lacks, and can choose the wrong order.", "r²SCAN's large moments on Mn made several metals' volumes over 5% too large in our tests."], "caution": "The crystal's structure or ground state is in some doubt; see the notes after the results.", "structure": {"cell": {"a": 2.796, "c": 10.811}, "sites": [["Mn", "1a", 0, 0, 0], ["Mn", "2g", 0, 0, 0.3331], ["Zn", "1d", 0.5, 0.5, 0.5], ["Ga", "2h", 0.5, 0.5, 0.1674]], "relaxed_in": "r²SCAN", "starting_structure": "a calculated one from the Alexandria database"}, "values": {"log_moment_slope_with_log_volume": 0.9, "hydrostatic_bulk_modulus_GPa": 86.8}, "ground_state": {"method": "r²SCAN", "program": "dft", "energy_above_hull_meV_per_atom": 26, "magnetic_order": "ferrimagnetic"}, "notes_on_the_results": {"notes": ["With 2% less and more volume (steps of 0.02 in ln V), and the shape and atoms relaxed, in the same magnetic order, the pressure changes by +1.81 and −1.66 GPa, which is a bulk modulus of 86.8 GPa. Each 1% of volume changes a by 0.34% and c by 0.32%.", "The integral of the spin density's size, which is 1.92 μB per atom, changes by −1.84% when squeezed and by +1.78% when stretched, so d ln m/d ln V is 0.90. The net moment changes by −0.102 and +0.103 μB per formula unit.", "The remaining notes are on the crystal's structure and ground state.", "Against the structure on which the magnetic orders were first compared, the lowest one's relaxation strains the crystal by up to 3.5%."]}, "run_times": {"this_property": ["r²SCAN relaxation in a fixed cell, 7 runs (6 atoms, 972 k-points, spin-polarised): from 9 s to 22 s (both of those: 3 steps) on 16 vCPUs, summing to 1.7 min."]}}